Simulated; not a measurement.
{"case": "S in place of N at the interface of AlN on GaN(0001)", "method": "The results below are calculated by density functional theory, and not measured. Each follows the name of its functional. The learned potential PET-MAD relaxed 72 starting structures. From its lowest and displacements of the best, r²SCAN in our DFT code (PAW, 500 eV, Gaussian smearing of 0.1 eV) relaxed 18 to 0.02 eV/Å on a shifted 4×4 k-mesh, and gave the listed sites' values on 10×10. The cell keeps the clean superlattice's size. HSE06, also in our DFT code, ran on the whole cell at r²SCAN's structures. Its value is its difference from r²SCAN on 4×4, added to r²SCAN's. Taking that on 3×3 instead moves the energies and shifts that are given by up to 0.03 eV. Band edges are the bulk crystal's in the same functional, placed in the cell by the potential at its atoms. A site has spin only where a moment is given, but HSE06 also allows it on the others that have no wide gap. Nothing has spin–orbit coupling.", "check_against_measurements": "Eight partition energies, of B, P and As between Si or Ge and SiGe and of Be and Zn at junctions on GaAs and InP, were compared with values worked out from measured concentrations, after scaling to the measured alloy where that differed. r²SCAN had the preferred side right in all eight and missed them by 0.05 eV (root mean square), and HSE06 by 0.07 eV, against 0.12 eV for guessing no preference. Arsenic was tested only against Ge, and the values on Si are means over two ordered alloys, of which that with 25% Ge gave P no preference. No measurement tested the segregation energies to the interface itself, the shifts, the offsets, any interstitial, any other dopant or host, or any other sort of junction.", "numerical_checks": "In 13 cases at such junctions, r²SCAN single points in VASP came within 0.02 eV of our DFT code's for one segregation energy each and any shift, and a finer k-mesh moved those by up to 0.02 eV. A longer search found no lower site for that energy. In eight more, with Li, Na, Cu, Br, Tl, Pb, Sc and Cd, r²SCAN in VASP came within 0.03 eV.", "limits": "This is one ordered interface at 0 K, with one dopant atom in each cell. It has no steps, dislocations, vacancies, clusters or second phases, which can dominate a real sample, and nothing tests whether so much of the dopant would dissolve.", "interface": "Calculated figures here are r²SCAN's, unless another method is named. The cell is a coherent (0001) superlattice of 23 Å of GaN and 22 Å of AlN, in the wurtzite structure, at r²SCAN's lattice constant of GaN (a = 3.183 Å). The AlN is stretched by 2.4% in the plane. The two interfaces have opposite polarisation charges, and the doped one, in the cell's middle, has the AlN on the Ga-polar face. In the clean cell no carriers screen those charges, so an electron's energy changes by −0.52 eV/nm upwards through the GaN and by +0.58 through the AlN. These fields depend on the layers' thicknesses, and a dopant's carriers can screen them. The atoms and the period were relaxed in r²SCAN from the ideal lattice's sites. No intermixed or stepped interface was tried, and there are no dislocations.", "definitions": "The segregation energy is that of the cell with S on the lowest site found at the interface, less that with it on the lowest found in one side's interior, both in place of N. It is negative where the dopant prefers the interface, which reaches from about 4.4 Å under the boundary to 2.5 Å over it. The boundary is the height at which GaN, below, meets AlN. The energies in sites count from that lowest site at the interface. Every cell is neutral and has one dopant, so in an interior too the dopants form a sheet. Its carriers can pass to the other side, 1 to 2 nm away, so that reference isn't a bulk crystal's at a set Fermi level. The shift is the rise that the dopant gives to the bands of AlN against those of GaN, from the electrostatic potential at each side's deep atoms, followed along its slope to the boundary. Only one of the cell's two interfaces is doped. An offset is the edge of AlN less that of GaN. It wasn't tried in place of Ga or Al or as an interstitial, where it may lie lower.", "warnings": ["There is no value at a lower density, so how far the results are from a lone dopant's is untested.", "Some of these results are doubtful; see the notes after them."], "dopant_density_in_1e14_per_cm2": 2.85, "segregation_energy_eV": {"from the interior of GaN": {"r2SCAN": 0.06, "HSE06": 0.0}, "from the interior of AlN": {"r2SCAN": -0.66, "HSE06": -0.56}}, "band_offset_shift_eV": {"r2SCAN": null, "HSE06": null}, "lowest_site_at_the_interface": {"relaxed_in": "r2SCAN", "place": "the fourth atomic layer of GaN", "sort": "in place of N", "height_over_the_boundary_A": -4.1, "neighbours": "4 Ga at 2.26 to 2.29 Å", "replaces_atom": 57, "moment_muB": {"r2SCAN": 0.7}}, "partition_energy_eV": {"inside AlN less inside GaN": {"r2SCAN": 0.73, "HSE06": 0.56}}, "band_offsets_eV": {"r2SCAN": {"clean": {"valence": -0.5, "conduction": 1.51}}, "HSE06": {"clean": {"valence": -0.48, "conduction": 1.39}}}, "sites": [{"relaxed_in": "r2SCAN", "place": "the interior of GaN", "sort": "in place of N", "height_over_the_boundary_A": -11.9, "neighbours": "4 Ga at 2.25 to 2.29 Å", "replaces_atom": 33, "moment_muB": {"r2SCAN": 0.4}, "counts_as_the_interface": false, "energy_eV": {"r2SCAN": -0.06, "HSE06": 0.0}}, {"relaxed_in": "r2SCAN", "place": "the sixth atomic layer of GaN", "sort": "in place of N", "height_over_the_boundary_A": -6.7, "neighbours": "4 Ga at 2.26 to 2.29 Å", "replaces_atom": 49, "moment_muB": {"r2SCAN": 0.6}, "counts_as_the_interface": false, "energy_eV": {"r2SCAN": -0.02}}, {"relaxed_in": "r2SCAN", "place": "the fourth atomic layer of GaN", "sort": "in place of N", "height_over_the_boundary_A": -4.1, "neighbours": "4 Ga at 2.26 to 2.29 Å", "replaces_atom": 57, "moment_muB": {"r2SCAN": 0.7}, "counts_as_the_interface": true, "energy_eV": {"r2SCAN": 0.0, "HSE06": 0.0}, "band_offset_shift_eV": {"r2SCAN": null, "HSE06": null}}, {"relaxed_in": "r2SCAN", "place": "the second atomic layer of GaN", "sort": "in place of N", "height_over_the_boundary_A": -1.5, "neighbours": "4 Ga at 2.26 to 2.29 Å", "replaces_atom": 65, "moment_muB": {"r2SCAN": 0.8}, "counts_as_the_interface": true, "energy_eV": {"r2SCAN": 0.1, "HSE06": 0.07}, "band_offset_shift_eV": {"r2SCAN": null, "HSE06": null}}, {"relaxed_in": "r2SCAN", "place": "the first atomic layer of AlN", "sort": "in place of N", "height_over_the_boundary_A": 1.0, "neighbours": "3 Al at 2.27 Å and 1 Ga at 2.27 Å", "replaces_atom": 73, "moment_muB": {"r2SCAN": 1.0}, "counts_as_the_interface": true, "energy_eV": {"r2SCAN": 0.42}, "band_offset_shift_eV": {"r2SCAN": null}}, {"relaxed_in": "r2SCAN", "place": "the interior of AlN", "sort": "in place of N", "height_over_the_boundary_A": 10.9, "neighbours": "4 Al at 2.26 to 2.27 Å", "replaces_atom": 105, "moment_muB": {"r2SCAN": 0.9}, "counts_as_the_interface": false, "energy_eV": {"r2SCAN": 0.66, "HSE06": 0.56}}], "change_in_an_electrons_potential_energy": {"about": "In r²SCAN, with the dopant on that lowest site: the median over the other atoms in slices of 4 Å, against the deep atoms of GaN.", "height_over_the_boundary_A": [-22, -18, -14, -10, -6, -2, 2, 5, 10, 14, 18, 21], "eV": [0.07, 0.04, 0.02, 0.0, -0.01, -0.01, 0.04, 0.05, 0.06, 0.07, 0.07, 0.08]}, "why_null": ["For r²SCAN's shift, HSE06's shift and a shift in sites: the doped cell has a partly filled band or bent bands, so that the shift depends on where it's read."], "structures": {"about": "Cartesian positions in Å, both relaxed in r²SCAN. The doped one has the lowest site at the interface, and began from PET-MAD's relaxed structure. Atoms count from 1.", "cell": [[6.3656, 0.0, 0.0], [-3.1828, 5.5127, 0.0], [0.0, 0.0, 45.472]], "boundary_z": 23.05, "clean": ["N 0.000 1.838 0.713", "N -1.592 4.595 0.713", "N 3.182 1.838 0.712", "N 1.591 4.595 0.713", "Ga 1.591 0.920 1.349", "Ga -0.001 3.676 1.349", "Ga 4.774 0.920 1.349", "Ga 3.182 3.676 1.349", "N 1.591 0.919 3.311", "N -0.001 3.676 3.312", "N 4.774 0.919 3.312", "N 3.182 3.676 3.312", "Ga -0.001 1.838 3.937", "Ga -1.592 4.595 3.937", "Ga 3.182 1.838 3.937", "Ga 1.591 4.594 3.937", "N -0.001 1.838 5.900", "N -1.592 4.594 5.900", "N 3.182 1.838 5.900", "N 1.591 4.594 5.900", "Ga 1.591 0.919 6.526", "Ga -0.001 3.676 6.526", "Ga 4.774 0.919 6.526", "Ga 3.182 3.676 6.526", "N 1.591 0.919 8.490", "N -0.001 3.676 8.490", "N 4.774 0.919 8.490", "N 3.182 3.676 8.490", "Ga -0.001 1.838 9.115", "Ga -1.592 4.594 9.115", "Ga 3.182 1.838 9.115", "Ga 1.591 4.594 9.115", "N -0.001 1.838 11.079", "N -1.592 4.594 11.079", "N 3.182 1.838 11.079", "N 1.591 4.594 11.079", "Ga 1.591 0.919 11.705", "Ga -0.001 3.676 11.705", "Ga 4.773 0.919 11.705", "Ga 3.182 3.676 11.705", "N 1.590 0.919 13.668", "N -0.001 3.676 13.668", "N 4.773 0.919 13.668", "N 3.182 3.676 13.668", "Ga -0.001 1.838 14.294", "Ga -1.593 4.594 14.294", "Ga 3.182 1.838 14.294", "Ga 1.590 4.594 14.294", "N -0.001 1.838 16.258", "N -1.593 4.594 16.258", "N 3.182 1.838 16.258", "N 1.590 4.594 16.258", "Ga 1.590 0.919 16.884", "Ga -0.001 3.675 16.884", "Ga 4.773 0.919 16.884", "Ga 3.181 3.675 16.884", "N 1.590 0.919 18.848", "N -0.001 3.675 18.848", "N 4.773 0.919 18.848", "N 3.181 3.675 18.848", "Ga -0.001 1.838 19.473", "Ga -1.593 4.594 19.473", "Ga 3.181 1.837 19.473", "Ga 1.590 4.594 19.473", "N -0.001 1.837 21.437", "N -1.593 4.594 21.437", "N 3.181 1.837 21.437", "N 1.590 4.594 21.437", "Ga 1.590 0.919 22.066", "Ga -0.001 3.675 22.065", "Ga 4.773 0.918 22.066", "Ga 3.181 3.675 22.066", "N 1.590 0.918 24.035", "N -0.002 3.675 24.034", "N 4.773 0.918 24.034", "N 3.181 3.675 24.034", "Al -0.002 1.837 24.591", "Al -1.593 4.594 24.591", "Al 3.181 1.837 24.591", "Al 1.590 4.594 24.591", "N -0.001 1.837 26.488", "N -1.593 4.593 26.489", "N 3.181 1.837 26.489", "N 1.590 4.593 26.488", "Al 1.590 0.918 27.055", "Al -0.001 3.675 27.055", "Al 4.773 0.918 27.055", "Al 3.182 3.675 27.055", "N 1.590 0.918 28.951", "N -0.001 3.675 28.951", "N 4.773 0.918 28.951", "N 3.182 3.675 28.951", "Al -0.001 1.837 29.517", "Al -1.592 4.594 29.517", "Al 3.182 1.837 29.517", "Al 1.590 4.594 29.517", "N -0.001 1.837 31.413", "N -1.592 4.594 31.413", "N 3.182 1.837 31.413", "N 1.590 4.594 31.413", "Al 1.591 0.919 31.979", "Al -0.001 3.675 31.979", "Al 4.773 0.919 31.979", "Al 3.182 3.675 31.978", "N 1.591 0.919 33.874", "N -0.001 3.675 33.874", "N 4.774 0.919 33.874", "N 3.182 3.675 33.874", "Al -0.001 1.838 34.440", "Al -1.592 4.594 34.440", "Al 3.182 1.838 34.440", "Al 1.591 4.594 34.440", "N -0.001 1.838 36.336", "N -1.592 4.594 36.336", "N 3.182 1.838 36.336", "N 1.591 4.594 36.336", "Al 1.591 0.919 36.902", "Al -0.001 3.676 36.902", "Al 4.774 0.919 36.902", "Al 3.182 3.676 36.902", "N 1.591 0.920 38.798", "N -0.001 3.676 38.798", "N 4.774 0.919 38.798", "N 3.182 3.676 38.798", "Al -0.001 1.838 39.364", "Al -1.592 4.595 39.364", "Al 3.182 1.838 39.364", "Al 1.591 4.595 39.364", "N -0.001 1.838 41.260", "N -1.592 4.595 41.260", "N 3.182 1.838 41.260", "N 1.591 4.595 41.260", "Al 1.591 0.919 41.826", "Al -0.001 3.676 41.826", "Al 4.774 0.919 41.826", "Al 3.182 3.676 41.826", "N 1.591 0.920 43.722", "N -0.001 3.676 43.722", "N 4.774 0.920 43.722", "N 3.182 3.676 43.722", "Al 0.000 1.838 44.286", "Al -1.592 4.595 44.286", "Al 3.182 1.838 44.286", "Al 1.591 4.595 44.287"], "doped": ["N 0.000 1.837 0.684", "N -1.592 4.594 0.684", "N 3.183 1.837 0.684", "N 1.591 4.594 0.684", "Ga 1.591 0.919 1.311", "Ga 0.000 3.675 1.311", "Ga 4.774 0.919 1.311", "Ga 3.183 3.675 1.311", "N 1.591 0.919 3.269", "N 0.000 3.675 3.269", "N 4.774 0.918 3.269", "N 3.183 3.675 3.269", "Ga 0.000 1.837 3.885", "Ga -1.592 4.594 3.885", "Ga 3.183 1.837 3.885", "Ga 1.591 4.594 3.886", "N 0.000 1.837 5.844", "N -1.592 4.594 5.844", "N 3.183 1.837 5.844", "N 1.591 4.594 5.846", "Ga 1.591 0.919 6.461", "Ga -0.001 3.675 6.461", "Ga 4.774 0.919 6.461", "Ga 3.183 3.675 6.461", "N 1.591 0.918 8.420", "N -0.001 3.674 8.421", "N 4.774 0.920 8.421", "N 3.184 3.674 8.421", "Ga 0.001 1.837 9.038", "Ga -1.592 4.595 9.038", "Ga 3.182 1.837 9.038", "Ga 1.591 4.594 9.033", "N 0.002 1.836 10.999", "N -1.592 4.596 10.999", "N 3.181 1.836 10.999", "N 1.591 4.594 10.990", "Ga 1.591 0.919 11.624", "Ga 0.002 3.676 11.609", "Ga 4.774 0.916 11.609", "Ga 3.180 3.676 11.609", "N 1.591 0.919 13.597", "N 0.005 3.678 13.566", "N 4.774 0.913 13.566", "N 3.178 3.678 13.566", "Ga -0.017 1.847 14.182", "Ga -1.592 4.574 14.182", "Ga 3.200 1.847 14.183", "Ga 1.591 4.594 14.209", "N -0.024 1.851 16.147", "N -1.592 4.566 16.147", "N 3.207 1.851 16.147", "N 1.591 4.594 16.167", "Ga 1.591 0.918 16.569", "Ga 0.008 3.679 16.826", "Ga 4.774 0.909 16.826", "Ga 3.174 3.680 16.827", "S 1.591 0.918 18.860", "N 0.039 3.697 18.783", "N 4.774 0.873 18.783", "N 3.143 3.698 18.783", "Ga -0.250 1.981 19.629", "Ga -1.591 4.305 19.630", "Ga 3.432 1.982 19.630", "Ga 1.591 4.594 19.479", "N -0.002 1.839 21.568", "N -1.592 4.592 21.568", "N 3.185 1.839 21.568", "N 1.591 4.594 21.476", "Ga 1.591 0.919 22.157", "Ga 0.011 3.681 22.177", "Ga 4.774 0.906 22.177", "Ga 3.172 3.682 22.177", "N 1.591 0.919 24.137", "N 0.006 3.679 24.137", "N 4.774 0.912 24.137", "N 3.177 3.679 24.137", "Al 0.003 1.836 24.681", "Al -1.592 4.597 24.681", "Al 3.180 1.836 24.681", "Al 1.591 4.594 24.697", "N -0.001 1.838 26.575", "N -1.591 4.593 26.575", "N 3.184 1.838 26.575", "N 1.591 4.594 26.584", "Al 1.591 0.919 27.131", "Al -0.001 3.674 27.135", "Al 4.774 0.920 27.135", "Al 3.184 3.674 27.135", "N 1.591 0.919 29.023", "N -0.001 3.675 29.025", "N 4.774 0.919 29.025", "N 3.183 3.675 29.025", "Al 0.000 1.837 29.582", "Al -1.591 4.594 29.582", "Al 3.182 1.837 29.581", "Al 1.591 4.594 29.581", "N 0.000 1.837 31.472", "N -1.591 4.594 31.472", "N 3.182 1.837 31.472", "N 1.591 4.594 31.472", "Al 1.591 0.919 32.029", "Al 0.000 3.675 32.028", "Al 4.774 0.919 32.028", "Al 3.183 3.675 32.028", "N 1.591 0.919 33.919", "N 0.000 3.675 33.919", "N 4.774 0.919 33.919", "N 3.183 3.675 33.919", "Al 0.000 1.838 34.476", "Al -1.591 4.594 34.476", "Al 3.183 1.838 34.476", "Al 1.591 4.594 34.475", "N 0.000 1.838 36.366", "N -1.591 4.594 36.366", "N 3.183 1.838 36.366", "N 1.591 4.594 36.366", "Al 1.591 0.919 36.923", "Al 0.000 3.675 36.923", "Al 4.774 0.919 36.923", "Al 3.183 3.675 36.923", "N 1.591 0.919 38.813", "N 0.000 3.675 38.813", "N 4.774 0.919 38.813", "N 3.183 3.675 38.813", "Al 0.000 1.838 39.370", "Al -1.591 4.594 39.370", "Al 3.183 1.838 39.370", "Al 1.591 4.594 39.370", "N 0.000 1.838 41.260", "N -1.591 4.594 41.260", "N 3.183 1.838 41.260", "N 1.591 4.594 41.260", "Al 1.591 0.919 41.817", "Al 0.000 3.675 41.817", "Al 4.774 0.919 41.817", "Al 3.183 3.675 41.817", "N 1.591 0.919 43.708", "N 0.000 3.675 43.707", "N 4.774 0.919 43.707", "N 3.183 3.675 43.707", "Al 0.000 1.837 44.262", "Al -1.591 4.594 44.262", "Al 3.183 1.837 44.262", "Al 1.591 4.594 44.262"]}, "notes_on_the_results": {"warnings": ["The clean cell has a built-in field, so its band edges are followed to the boundary, and in r²SCAN its offsets change by 0.11 eV for each Å by which that is placed differently.", "The cell's built-in field acts on any carriers that the dopant frees, so its values depend on the layers' thickness.", "The cell is so narrow that on a main site, in r²SCAN, S presses one of its neighbours to 2.64 Å from one of its copy's, against 3.18 Å in the clean cell. So the results may be far from a lone dopant's."]}, "run_times": ["r²SCAN relaxation in our DFT code, 25 runs (144 atoms): 68 to 589 s each on 16 vCPUs (AMD EPYC).", "search of the dopant's sites with the learned potential PET-MAD (144 atoms): 174 s on 16 vCPUs (AMD EPYC).", "r²SCAN single point in our DFT code, 17 runs (144 atoms): 36 to 404 s each on 16 vCPUs (AMD EPYC).", "run in our DFT code that needed a larger machine, 5 runs (144 atoms): 452 to 721 s each on 32 vCPUs (AMD EPYC).", "r²SCAN single point in our DFT code, 4 runs (144 atoms): 473 to 1,287 s each on 60 vCPUs (AMD EPYC, Intel Xeon).", "r²SCAN single point in our DFT code, 2 runs (144 atoms): 441 to 481 s each on 32 vCPUs (AMD EPYC).", "HSE06 single point in our DFT code, 2 runs (144 atoms): 128 to 205 s each on 16 vCPUs (AMD EPYC).", "HSE06 single point in our DFT code, 7 runs (144 atoms): 172 to 435 s each on 32 vCPUs (AMD EPYC).", "HSE06 single point in our DFT code (144 atoms): 839 s on 60 vCPUs (Intel Xeon).", "r²SCAN band edges of a bulk crystal in our DFT code, 4 runs (4 atoms): 4 to 8 s each on 16 vCPUs (AMD EPYC).", "HSE06 band edges of a bulk crystal in our DFT code, 2 runs (4 atoms): 8 to 10 s each on 16 vCPUs (AMD EPYC)."]}